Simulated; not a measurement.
{"formula": "In8Bi", "space_group": "I4/mmm", "property": "electric field gradients and quadrupole couplings", "method": {"name": "r²SCAN", "program": "dft", "known_error": "In our tests on 74 crystals, 83 quadrupole couplings of various elements lay typically 10% from the measured ones, and within 25% four times in five, though small ones can be far off."}, "notes": ["The gradients are for atoms at rest. Vzz is the tensor's principal value of largest size. A coupling is the size of eQVzz/h, for the isotope's tabulated quadrupole moment Q (Stone, IAEA, INDC(NDS)-0833, 2021, and for Bi arXiv:2503.19488). A site's number counts its element's sites in the structure's order. The gradients are calculated with harder PAW data than usual, which can change the gradients at elements other than Bi by about a tenth.", "Spin–orbit coupling is left out, which can move the gradients at and beside In and Bi. In our tests it moved some heavy elements' by next to nothing, and Bi's in Bi₂Se₃ by over half."], "caution": "Some of these results are doubtful; see the notes after them.", "values": {"sites": {"In1": {"Vzz_1e21_V_per_m2": 1.14, "asymmetry": 0.29, "isotope": "115In", "quadrupole_coupling_size_MHz": 21.2, "highest_NQR_line_MHz": 3.51}, "In2": {"Vzz_1e21_V_per_m2": -1.64, "asymmetry": 0.22, "isotope": "115In", "quadrupole_coupling_size_MHz": 30.6, "highest_NQR_line_MHz": 5.08}, "Bi": {"Vzz_1e21_V_per_m2": 20.1, "asymmetry": 0.0, "Vzz_axis": "along c (towards a neighbouring Bi)", "isotope": "209Bi", "quadrupole_coupling_size_MHz": 206, "highest_NQR_line_MHz": 34.3}}}, "structure": {"cell": {"a": 12.1, "c": 3.366}, "sites": [["In", "8h", 0.3317, 0.3317, 0], ["In", "8i", 0.3337, 0, 0], ["Bi", "2a", 0, 0, 0]], "relaxed_in": "r²SCAN", "starting_structure": "a calculated one from the Alexandria database"}, "ground_state": {"method": "r²SCAN", "program": "dft", "energy_above_hull_meV_per_atom": 58, "magnetic_order": "none"}, "notes_on_the_results": {"notes": ["At Bi, a coarser mesh of k-points changes the gradient by 8%.", "By Löwdin's projections, Bi's p orbital along the axis of Vzz holds 0.96 electrons, and the two across it 1.02 each on average. These counts move charge from anions to cations, so they compare only between sites with like neighbours, and to about 0.03 electron. In our tests an imbalance of under 0.2 electron followed the gradient poorly.", "At In1 and In2, a coarser mesh of k-points may change the gradient by up to a quarter, or by 0.04 × 10²¹ V/m² where it is small.", "The remaining notes are on the crystal's structure and ground state.", "Another structure of this formula, one from Alexandria in space group I4/mmm too but with its atoms arranged differently, lies 14 meV per atom below the crystal."]}, "run_times": {"this_property": ["r²SCAN single point with electric field gradients (9 atoms, 1,715 k-points, 800 eV cutoff): 37 s on 16 vCPUs (AMD EPYC).", "r²SCAN single point with electric field gradients (9 atoms, 768 k-points, 800 eV cutoff): 46 s on 4 vCPUs (AMD EPYC).", "r²SCAN single point (9 atoms, 375 k-points): 31 s on 4 vCPUs (Intel Xeon).", "Together these used 15 vCPU-minutes."]}}